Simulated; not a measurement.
{"formula": "BaLaRh4", "space_group": "F-43m", "property": "electron–phonon coupling and superconductivity", "method": {"name": "Harmonic phonons and their coupling to the electrons by linear response in r²SCAN, without spin–orbit coupling, and then the isotropic Eliashberg equations, with an assumed μ* of 0.13, the conventional value (arXiv:cond-mat/9604124), which we take at the phonons' root mean square energy", "program": "dft", "known_error": "In our tests on 39 superconductors it gave 0.3 to 5.5 times the measured transition temperature, and typically 1.3 times, on 20 its λ was typically 1.5 times the value inferred from experiment, and a few metals that hardly superconduct, or don't, got transitions of up to 12 K."}, "notes": ["The mesh of phonons stands for a supercell 13 Å wide. The electrons' smearing of 0.4 eV, with which the phonons were calculated, can hide a weak charge-density wave. For the sums over the Fermi surface, the phonons and their coupling were interpolated onto a much denser mesh.", "Our own script gets the gap at 0 K, which is Δ and not 2Δ, from the isotropic transition by Mitrović's fit, the coherence length from that gap, and the penetration depth from λ and the plasma energy, as means over directions for a crystal without defects."], "caution": "Some of these results are doubtful; see the notes after them.", "structure": {"cell": {"a": 7.741}, "sites": [["Ba", "4a", 0, 0, 0], ["La", "4c", 0.25, 0.25, 0.25], ["Rh", "16e", 0.6247, 0.6247, 0.6247]], "relaxed_in": "r²SCAN", "starting_structure": "a calculated one from the Alexandria database"}, "values": {"electron_phonon_coupling_lambda": 0.5, "lambda_by_the_element_that_moves": {"Ba": 0.07, "La": 0.09, "Rh": 0.34}, "three_lowest_branches_share_of_lambda_percent": 16, "most_strongly_coupled_share_of_the_zone_that_gives_half_of_lambda_percent": 45, "superconducting_temperature_K": 0.93, "superconducting_temperature_at_other_mu_star_K": {"0.10": 1.6, "0.16": 0.48}, "superconducting_temperature_anisotropic_K": 0.83, "superconducting_temperature_by_mcmillans_formula_K": 1.0, "superconducting_temperature_by_allen_and_dynes_formula_K": 1.1, "superconducting_gap_meV": 0.14, "london_penetration_depth_nm": 59, "coherence_length_nm": 430, "sommerfeld_coefficient_with_phonon_enhancement_mJ_per_K2_per_mol_of_formula_units": 14, "states_of_both_spins_at_fermi_level_per_eV_per_atom": 0.65, "plasma_energy_eV": 4.1, "root_mean_square_fermi_speed_1e6_m_per_s": 0.43, "coupling_weighted_logarithmic_mean_phonon_energy_meV": 12, "coupling_weighted_root_mean_square_phonon_energy_meV": 13, "lambda_times_mean_square_phonon_energy_meV2": 87, "phonon_energy_below_which_half_of_lambda_lies_meV": 12, "highest_phonon_energy_meV": 26}, "ground_state": {"method": "r²SCAN", "program": "dft", "energy_above_hull_meV_per_atom": 21, "magnetic_order": "none"}, "notes_on_the_results": {"notes": ["The density of states is averaged over much less than 0.1 eV, and a mean over that range differs from it.", "The anisotropic transition temperature is from equations that let the gap vary over the Fermi surface, and follow the density of states away from the Fermi level. At a quarter of that temperature, the middle 90% of the states at the Fermi level have gaps of 0.096 to 0.154 meV, a spread of 47% of their mean. With a transition under 1 K, that spread is unsure, and isn't among the values.", "With an eighth of the points on the mesh for the Fermi surface, λ comes out 1% lower, and the transition within 0.1 K. The full mesh's density of states is within 3% of the converged one. The phonons' own mesh wasn't refined. At q = (0.5, 0.5, 0.5) in the reciprocal axes of the cell that is given, where a distortion would double the primitive cell, the phonons are merely interpolated, so an instability there could be missed."]}, "run_times": {"this_property": ["r²SCAN single point, 2 runs (6 atoms): 6 s (5×5×5 k-mesh) and 7 s (9×9×9 k-mesh) on 4 vCPUs (Intel Xeon).", "r²SCAN relaxation (6 atoms, 7×7×7 k-mesh, 2 steps): 6 s on 4 vCPUs (Intel Xeon 6975P-C).", "r²SCAN DFPT electron–phonon coupling with its ground state, Boltzmann resistivity and Eliashberg equations (6 atoms, 432 k-points, 16-point q-mesh, 8,192-point fine k- and q-mesh): 19 min on 16 vCPUs (Intel Xeon).", "Together these used 5.1 vCPU-hours."]}}